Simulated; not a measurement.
{"formula": "CaBi2O4", "space_group": "C2/m", "property": "spin–orbit splittings at the band edges", "method": {"name": "r²SCAN with spin–orbit coupling", "program": "dft", "known_error": "In our tests on 11 semiconductors with no atom heavier than tellurium, r²SCAN's split-off energies were typically 5% under the measured ones (in Carrier and Wei, arXiv:cond-mat/0403409), while its gaps are usually too narrow, and its spin splittings have had only one test against measurement (Sakano et al., arXiv:1205.3005)."}, "notes": ["The bands, and so the gap, were made self-consistent with spin–orbit coupling, with no atom moved.", "The crystal has an inversion, which with time reversal keeps every level twofold, so no band's spins are split.", "Coordinates of k are in the reciprocal axes of the conventional cell.", "The remaining notes are on the crystal's structure and ground state.", "Without spin–orbit coupling, a wide gap in r²SCAN+rVV10 of an oxide of Bi is typically within about 10% of the measured edge of absorption."], "values": {"r²SCAN_gap_without_the_coupling_eV": 2.2, "r²SCAN_gap_with_the_coupling_eV": 2.15, "valence_top_at": "near k = (0.25, 0, −0.15)", "conduction_bottom_at": "zone-boundary point k = (1, 0, 0)", "valence_spin_splitting_meV": 0, "valence_spin_splitting_coefficient_α_eV_Å": 0, "conduction_spin_splitting_meV": 0, "conduction_spin_splitting_coefficient_α_eV_Å": 0}, "structure": {"cell": {"a": 11.121, "b": 3.51, "c": 6.598, "beta": 113.29}, "sites": [["Ca", "2a", 0, 0, 0], ["Bi", "4i", 0.2093, 0, 0.726], ["O", "4i", 0.1849, 0, 0.3251], ["O", "4i", 0.3677, 0, 0.0448]], "relaxed_in": "r²SCAN+rVV10", "starting_structure": "a calculated one from the Materials Project"}, "ground_state": {"method": "r²SCAN+rVV10", "program": "dft", "energy_above_hull_meV_per_atom": 24, "magnetic_order": "none"}, "notes_on_the_results": {"notes": ["Without the coupling, neither edge is a threefold level that lies clear of the other bands, so no split-off energy is given.", "The remaining notes are on the crystal's structure and ground state.", "The crystal's relaxation began in space group C2/m with 14 atoms in the primitive cell, and ended within 0.03 Å of a smaller cell in that group.", "The crystal lies 24 meV per atom above another structure of this formula, one from the Materials Project in space group C2/c."]}, "run_times": {"this_property": ["r²SCAN single point, 2 runs (7 atoms): 6 s (80 k-points) and 12 s (384 k-points) on 4 vCPUs (AMD EPYC).", "r²SCAN single point with band energies, 3 runs (7 atoms, 80 k-points): from 6 s (bands at 21 k-points) to 12 s (bands at 140 k-points) on 4 vCPUs (AMD EPYC), summing to 25 s.", "r²SCAN+SOC single point with band energies (7 atoms, 80 k-points, with a search for the band edges over many further k-points): 9 s on 16 vCPUs (AMD EPYC).", "Together these used 5.3 vCPU-minutes."]}}